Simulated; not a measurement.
{"formula": "LaRuSi", "space_group": "P4/nmm", "property": "phonon-limited electrical resistivity", "method": {"name": "Harmonic phonons and their coupling to the electrons by linear response in r²SCAN, without spin–orbit coupling, and then the Boltzmann equation, whose result our own script scales to the converged plasma energy", "program": "dft", "known_error": "In our tests it gave 0.35 to 1.6 times the measured resistivities of 37 compounds, and typically 0.85 times."}, "notes": ["The mesh of phonons stands for a supercell 11 Å wide. The electrons' smearing of 0.4 eV, with which the phonons were calculated, can hide a weak charge-density wave. For the sums over the Fermi surface, the phonons and their coupling were interpolated onto a much denser mesh.", "The resistivity that is given without an axis is the inverse of the conductivity's mean over directions, the mean free path is a mean too, and the plasma energy a root mean square.", "In our tests on 20 superconductors, λ in r²SCAN was typically 1.5 times the value inferred from experiment."], "caution": "Some of these results are doubtful; see the notes after them.", "values": {"resistivity_300K_microohm_cm": 54, "resistivity_by_axis_300K_microohm_cm": {"a": 60, "c": 45}, "resistivity_rise_300K_percent_per_K": 0.36, "resistivity_77K_microohm_cm": 9.9, "resistivity_of_8nm_wire_along_best_of_three_axes_300K_microohm_cm": 55, "current_weighted_mean_free_path_300K_nm": 3.1, "drude_lifetime_300K_fs": 7.3, "electronic_thermal_conductivity_by_wiedemann_franz_300K_W_per_m_K": 14, "plasma_energy_eV": 3.5, "plasma_energy_by_axis_eV": {"a": 3.3, "c": 3.9}, "root_mean_square_fermi_speed_1e6_m_per_s": 0.37, "states_of_both_spins_at_fermi_level_per_eV_per_atom": 0.77, "electron_phonon_coupling_lambda": 0.51, "transport_electron_phonon_coupling": 0.59, "phonon_energy_below_which_half_of_the_transport_coupling_lies_meV": 12, "phonon_energy_below_which_half_of_the_resistivity_at_77K_lies_meV": 11}, "structure": {"origin_choice": 2, "cell": {"a": 4.246, "c": 7.193}, "sites": [["La", "2c", 0.25, 0.25, 0.3132], ["Ru", "2a", 0.75, 0.25, 0], ["Si", "2c", 0.25, 0.25, 0.8374]], "relaxed_in": "r²SCAN", "starting_structure": "a measured one from the Crystallography Open Database"}, "ground_state": {"method": "r²SCAN", "program": "dft", "energy_above_hull_meV_per_atom": 0, "magnetic_order": "none"}, "notes_on_the_results": {"notes": ["The density of states is averaged over much less than 0.1 eV, and a mean over that range differs from it.", "In μΩ cm, the resistivity is 1207 times the transport coupling, λ_tr, over the square of the plasma energy in eV, times 0.96 for how fully 300 K excites the phonons, and times 0.98 for the rest: the current favours the states that scatter least, and the bands change within kT of the Fermi level. The rise with temperature and the value at 77 K are by Ziman's formula, which at 77 K lay 10 to 80% above the full Boltzmann equation in our tests.", "The wire is a square one along c, the best of three directions at right angles, whose walls scatter every electron diffusely. Wires in other directions may differ: in our two tests on cubic metals, they gave up to 7% more in NiAl, and about twice as much in ReO₃.", "The mean free path isn't scaled to the converged plasma energy, and its convergence with the mesh for the Fermi surface wasn't checked. With an eighth of the points on the mesh for the Fermi surface, the resistivity comes out 2% lower, and changes by up to 2% along single directions, and the wire's differs by 5%. The full mesh's density of states is within 3% of the converged one. The phonons' own mesh wasn't refined. At q = (0, 0, 0.5), q = (0.5, 0, 0.5) and q = (0.5, 0.5, 0.5) in the reciprocal axes of the cell that is given, where a distortion would double the primitive cell, the phonons are merely interpolated, so an instability there could be missed."]}, "run_times": {"this_property": ["r²SCAN single point, 2 runs (6 atoms): 6 s (64 k-points) and 12 s (640 k-points) on 4 vCPUs (AMD EPYC).", "r²SCAN relaxation (6 atoms, 294 k-points, 3 steps): 9 s on 4 vCPUs (AMD EPYC).", "r²SCAN DFPT electron–phonon coupling with its ground state, Boltzmann resistivity and Eliashberg equations (6 atoms, 216 k-points, 8-point q-mesh, 4,096-point fine k- and q-mesh): 13 min on 16 vCPUs (AMD EPYC).", "Together these used 3.5 vCPU-hours."]}}